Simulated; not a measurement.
{"formula": "ScCu6Si2", "space_group": "P4/mmm", "property": "optical response and colour of a metal", "method": {"name": "r²SCAN", "program": "dft", "known_error": "In our tests on 21 metals, its reflectance near 633 nm missed the measured one by 4 percentage points in the median, but by 19 to 28 in copper, TiN and AuAl₂, and in an earlier test by 38 in VN."}, "notes": ["The spectrum is that of independent particles, without local fields or spin–orbit coupling. The free electrons' damping isn't calculated, but taken as 0.1 eV. The transitions between bands are smeared by 0.1 eV, and their lifetimes, which would smooth peaks and dips, are left out.", "A reflectance is a flat surface's at normal incidence, and the colour is that of its mirror reflection in daylight. They and ε are means over polarisations. The film is free-standing and has that mean ε, and the sunlight is AM1.5G. The sphere is far smaller than the wavelength, and a value for a range is a mean over photon energy. The dip is the lowest clear local minimum from 390 to 750 nm, and its place is only rough.", "r²SCAN puts the filled d bands of Cu too high, so any transitions from them begin too low, in a true metal by some tenths of an eV.", "The lowest plasmon is taken as the first energy at which ε₁ rises through zero with an ε₂ under 2, or under 5 if that zero is sharp. The strongest peak of energy loss can lie far higher. Over 8 eV ε₁ often grazes zero, so the plasmon can be many eV wide, and another zero could have counted. Its energy hasn't been tested against measurement."], "structure": {"cell": {"a": 3.836, "c": 8.066}, "sites": [["Sc", "1a", 0, 0, 0], ["Cu", "1b", 0, 0, 0.5], ["Cu", "1d", 0.5, 0.5, 0.5], ["Cu", "4i", 0, 0.5, 0.301], ["Si", "2h", 0.5, 0.5, 0.1417]], "relaxed_in": "r²SCAN", "starting_structure": "a calculated one from the Alexandria database"}, "values": {"unscreened_plasma_energy_of_free_electrons_eV": 5.75, "least_unscreened_plasma_energy_over_polarisations_eV": 5.55, "polarisation_of_plasmon_and_onset": "none, as they are those of the mean ε", "lowest_plasmon_eV": 16.54, "interband_onset_eV": null, "reflectance_percent": {"450 nm": 50, "550 nm": 46, "633 nm": 61, "650 nm": 62}, "permittivity_at_633_nm": {"ε1": -7.1, "ε2": 11}, "dip_in_reflectance": {"wavelength_nm": 520, "reflectance_percent": 42}, "interband_ε2": {"0.5 eV": 99, "0.75 eV": 42, "1 eV": 32, "1.25 eV": 24, "1.5 eV": 17, "2 eV": 9.8, "3 eV": 14, "5 eV": 6.2}, "plasmonic_quality_−ε1/ε2_at_633_nm": 0.67, "colour_CIELAB": {"L*": 75, "a*": 12, "b*": 0, "C*": 12}, "sunlight_absorbed_by_an_opaque_piece_percent": 34, "daylight_through_a_10_nm_film_percent": 39, "width_of_hyperbolic_range_eV": 0.0, "absorption_of_a_small_sphere_in_water_um2_per_um3": {"400 to 700 nm": 19, "700 to 1350 nm": 4.6}, "mean_interband_ε2_from_800_to_2500_nm": 36}, "ground_state": {"method": "r²SCAN", "program": "dft", "energy_above_hull_meV_per_atom": 39, "magnetic_order": "none"}, "notes_on_the_results": {"notes": ["The free electrons' plasma energy is 5.75 eV (5.5 across c and 6.1 along c). The mean ε₁ first rises through zero at 2.31 eV, but with an ε₂ of 9.8 that is too damped to count as a plasmon. The lowest zero that is sharp, or has little loss, is the plasmon at 16.54 eV.", "Up to 8 eV, the mean ε₂ of the transitions between bands has local peaks of 16 at 2.8 eV and 8.1 at 5.4 eV. It is already over 1 at 0.3 eV, the lowest energy that is looked at, so no onset is given. A clear window, in which it stays under 1 just above the plasmon, is looked for only where the plasmon lies under 5 eV.", "At 633 nm, by axis, ε is −4.6 + 11i across c and −12 + 9.6i along c. Depending on the polarisation, it reflects 54% across c and 73% along c, a contrast of 19 points.", "Between 0.5 and 5 eV, a small sphere of it in water absorbs with its most prominent peak at 4.79 eV, where its cross-section for each volume is 74 μm² per μm³ and ε is −1.5 + 5.7i for the polarisation that absorbs most. The sphere's plasmon needs ε₁ near −3.5 and a small ε₂.", "From 2.25 eV to 2.79 eV, ε₁ is negative for one polarisation and positive for another, and that is the widest of several such stretches. But to count as hyperbolic it has to be larger in size than ε₂ in both, and no such range is 0.05 eV wide. Within that stretch it comes nearest at 2.36 eV, where ε is 2.2 + 11i across c and −1.9 + 8.9i along c."]}, "run_times": {"this_property": ["r²SCAN single point with independent-particle optics (9 atoms, 486 k-points, 43 empty bands, k·p interpolation between the k-points): 16 min on 4 vCPUs (AMD EPYC)."]}}